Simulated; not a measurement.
{"step": "Si–H–Si → Si–Si + H on a nearby anion, in a cell of charge +1", "site": "a vacancy of O", "place": "1.3 Å into the amorphous SiO₂ from interface 1, Si(001) under SiO₂", "stack": "SiO₂ on Si(001)", "series": ["the reactions of one O vacancy (at O238, a vacancy of O) in a stack of SiO₂ on Si(001), by the reagent", "the step Si–H–Si → Si–Si + H on a nearby anion, in a cell of charge +1, at the O vacancy of amorphous SiO₂ in a stack of SiO₂ on Si(001), by its depth at interface 1, Si(001) under SiO₂"], "model": "The clean cell has 258 atoms and is 12.2 × 12.2 Å in the plane. It repeats 18 Å of Si and 12 Å of amorphous SiO₂, with no vacuum. In the plane the Si has r²SCAN's lattice constant (a = 5.444 Å). The film is one small, fully bonded network of about 2.3 g/cm³, which stands in for the glass. The channel's atoms with one, two and three bonds to O number 2, 6 and 2 at interface 1, and 4, 5 and 2 at interface 2. The cell is one of 48 networks that were annealed by switching bonds under a model of springs, with six H atoms on chosen sorts of site. The learned potential PET-MAD relaxed the lowest, and r²SCAN chose among eight for a low energy, a clean gap, a small field in the channel and a usual density. The cell was aged until 47 anneals and pushes with PET-MAD proposed nothing that r²SCAN put 0.01 eV lower. r²SCAN then relaxed its atoms and its period. A real interface has many local structures, and this is only one.", "method": "Plane-wave PAW DFT in our DFT code, with waves that fade out about a cutoff of 510 eV and end at 561, the one k-point (¼, ¼, ¼) and 0.01 eV of Gaussian smearing. A model of springs sketched routes for this step, with its possible partners and the sides from which they meet. A learned potential followed those, and proposed 4 routes. The meta-GGA r²SCAN took a single point at each one's top, and relaxed the ends of each, with all atoms free in a fixed lattice. It ran a climbing-image nudged elastic band of five inner images on 3 of them, and the one with about the lowest top is given, with a preference for the named bonds and for low ends. The screened hybrid HSE06 then relaxed that route's ends and band again. The values in the double range-separated hybrid HISS are single points on HSE06's structures. A charge's periodic images are removed by this study's own solution of Komsa and Pasquarello's model for layered dielectrics. A band edge is the bulk's in the same functional, lined up by the potential in its layer. Every functional's start, top and end were solved with a search for lower electronic states. This is one step at one site of one model, and another mechanism can be lower. The energies have no vibrations, tunnelling or temperature.", "known_errors": "Against 10 measured activation energies of H₂'s reaction with dangling bonds and of the H's loss, with zero-point terms, HSE06 was 0.35 eV off on average (16% of their size). That missed our marks, but beat predicting no change between like cases. The others' mean misses were: HISS 0.36 eV (17%), r²SCAN 0.39 eV (18%). At the Si and Ge of a channel, its barriers counted from H₂ in the gas were on average 0.33 eV too low (21%), and its energies to free an H atom 0.48 eV too high (18%). Some of the measured barriers count from H₂ dissolved in the oxide, which could move that first error by 0.1 eV (6%) either way. Those are all in Si, SiGe, SiC or SiO₂, and no other material's, passivant's or step's energy was checked. In 162 cases drawn at random, a wider search from another seed found a top over 0.1 eV lower in r²SCAN for 11, by up to 1.05 eV (65% of its barrier). In 124 cases, VASP's r²SCAN barrier on the same structures differed by 0.01 eV on average (0.9%).", "notes": ["In r²SCAN another route's end, with the products placed otherwise, lies 0.22 eV under this one's, so the barrier from there is that much higher."], "conventions": "The reaction energy is the end's less the start's. Each is this route's own local minimum, with the reactants or the products side by side, and their lowest form can lie well under it. Atoms keep their numbers in the clean stack, but for added ones and the site's own H, which follow those, and z runs across the layers. Each near atom is given in one periodic image, so a bond may cross the cell's edge. An IAO charge is an atom's charge in our DFT code's intrinsic atomic orbitals. This thin cell's gap is wider than the bulk's, so it can hold a carrier on atoms that it would leave in a thick layer.", "bonds_in_HSE06": {"broken": ["Si153–H259", "Si158–H259"], "formed": ["Si153–Si158", "O203–H259"]}, "barrier_eV": {"HSE06": 2.27, "HISS": 2.51, "r²SCAN": 2.28}, "reverse_barrier_eV": {"HSE06": 1.54, "HISS": 1.66, "r²SCAN": 1.44}, "reaction_energy_eV": {"HSE06": 0.73, "HISS": 0.85, "r²SCAN": 0.85}, "agreement_of_the_functionals": {"spread_of_the_barrier": "0.24 eV, or 11% of HSE06's barrier", "all_give_the_reaction_energy_one_sign": true}, "paths": {"HSE06": {"distance_along_it_angstrom": [0.0, 0.54, 1.25, 1.83, 2.45, 3.07, 3.76], "uncorrected_energy_eV": [0.0, 0.08, 0.81, 2.26, 1.14, 0.79, 0.72], "lengths_angstrom": {"Si153–Si158": [3.12, 3.03, 2.79, 2.58, 2.42, 2.4, 2.4], "Si153–H259": [1.64, 1.63, 1.7, 1.7, 2.08, 2.29, 2.3], "Si158–H259": [1.63, 1.6, 1.65, 2.09, 2.65, 3.09, 3.35], "O203–H259": [2.42, 2.28, 1.88, 1.27, 0.98, 0.97, 0.98]}}, "r²SCAN": {"distance_along_it_angstrom": [0.0, 0.57, 1.23, 1.84, 2.44, 3.09, 3.75], "uncorrected_energy_eV": [0.0, 0.09, 0.78, 2.27, 1.27, 0.91, 0.84], "lengths_angstrom": {"Si153–Si158": [3.13, 3.03, 2.8, 2.57, 2.42, 2.4, 2.4], "Si153–H259": [1.64, 1.63, 1.69, 1.71, 2.08, 2.3, 2.31], "Si158–H259": [1.63, 1.59, 1.65, 2.11, 2.65, 3.1, 3.34], "O203–H259": [2.43, 2.27, 1.9, 1.28, 0.98, 0.98, 0.99]}}}, "hydrogen's_vibrations_in_r²SCAN": {"moving_atoms_with_all_others_held": ["H259"], "harmonic_modes_per_cm": {"start": [823, 1041, 1896], "top": ["1386i", 734, 1754], "end": [496, 1235, 3312]}, "zero_point_energy_to_add_eV": {"barrier": {"H": -0.079, "D": -0.056}, "reverse_barrier": {"H": -0.158, "D": -0.112}, "reaction_energy": {"H": 0.08, "D": 0.056}}}, "rates": {"about": "Estimates as (kT/h) exp(−barrier/kT), with any zero-point term above, and with no entropy or tunnelling. They are for atoms that already lie as at that end, so the supply of a reactant isn't in them. A barrier under 0.15 eV has none, nor has a path with no top between its ends, or an end that is held or that lies over a dip. The isotope ratio is from the harmonic partition functions of the modes above. An error of 0.1 eV is a factor of 18 at 125 °C, and of 6 at 400 °C.", "forward at 125 °C": {"log10_per_second": {"HSE06": -14.8, "HISS": -17.9, "r²SCAN": -14.9}, "spread_in_decades": 3.1, "rate_over_that_with_D_for_every_moving_H": 2.0}, "forward at 400 °C": {"log10_per_second": {"HSE06": -3.3, "HISS": -5.1, "r²SCAN": -3.3}, "spread_in_decades": 1.8, "rate_over_that_with_D_for_every_moving_H": 1.6}, "reverse at 125 °C": {"log10_per_second": {"HSE06": -4.6, "HISS": -6.1, "r²SCAN": -3.3}, "spread_in_decades": 2.8, "rate_over_that_with_D_for_every_moving_H": 4.2}, "reverse at 400 °C": {"log10_per_second": {"HSE06": 2.8, "HISS": 1.9, "r²SCAN": 3.5}, "spread_in_decades": 1.6, "rate_over_that_with_D_for_every_moving_H": 2.5}}, "electrons_in_HSE06": {"gap of Si, eV": 1.13, "start": {"iao_charges": {"H259": -0.26, "Si158": 1.75, "Si153": 1.76, "O203": -0.9}}, "top": {"iao_charges": {"H259": 0.26, "Si158": 1.46, "Si153": 1.52, "O203": -0.83}, "localised orbitals over the valence edge of Si": [{"eV": 1.8, "spin": "both", "filling": 0.0, "largest_shares": {"H259": 0.16, "Si153": 0.11, "Si158": 0.06, "O203": 0.04}}]}, "end": {"iao_charges": {"H259": 0.44, "Si158": 1.44, "Si153": 1.32, "O203": -0.74}}}, "ends_in_HSE06": {"start": [{"atom": "H259", "bonds_angstrom": {"Si158": 1.627, "Si153": 1.638}, "bond_angles_degrees": [146.2]}, {"atom": "Si158", "bonds_angstrom": {"O225": 1.566, "O189": 1.571, "O197": 1.577, "H259": 1.627}, "bond_angles_degrees": [102.3, 103.6, 105.8, 107.9, 117.2, 118.1]}, {"atom": "Si153", "bonds_angstrom": {"O222": 1.57, "O203": 1.575, "O216": 1.591, "H259": 1.638}, "bond_angles_degrees": [97.7, 100.6, 106.9, 111.0, 117.6, 119.4]}, {"atom": "O203", "bonds_angstrom": {"Si153": 1.575, "Si156": 1.631}, "bond_angles_degrees": [159.7]}], "end": [{"atom": "H259", "bonds_angstrom": {"O203": 0.981}}, {"atom": "Si158", "bonds_angstrom": {"O225": 1.6, "O189": 1.609, "O197": 1.61, "Si153": 2.403}, "bond_angles_degrees": [100.8, 102.2, 109.4, 110.7, 111.5, 122.3]}, {"atom": "Si153", "bonds_angstrom": {"O222": 1.588, "O216": 1.62, "O203": 1.812, "Si158": 2.403}, "bond_angles_degrees": [104.8, 105.8, 105.9, 106.2, 106.5, 125.8]}, {"atom": "O203", "bonds_angstrom": {"H259": 0.981, "Si156": 1.758, "Si153": 1.812}, "bond_angles_degrees": [106.9, 108.3, 144.4]}]}, "near_atoms_in_HSE06_angstrom": {"start": {"H259": [0.81, -0.42, -0.81], "O203": [-1.02, -1.07, 0.64], "Si153": [0.14, -1.77, -0.17], "Si158": [2.16, 0.48, -0.95], "O197": [1.67, 1.91, -1.41], "Si156": [-2.19, -0.84, 1.75], "O222": [1.35, -2.34, 0.65], "O225": [2.84, 0.36, 0.46], "O202": [-1.05, -0.71, -2.59], "O216": [-0.23, -2.73, -1.39], "O195": [-1.6, 1.81, -1.87], "O189": [2.89, -0.19, -2.16], "O245": [-1.68, 0.05, 2.99], "O255": [-1.61, 3.03, 0.41], "O180": [-3.37, -0.04, 1.01], "Si126": [-1.52, 0.78, -3.13], "O201": [0.5, -1.2, 3.43], "Si129": [-0.58, -2.25, -2.95], "Si165": [3.15, 1.13, 1.87], "Si172": [-2.42, 2.87, -0.97], "O198": [-2.69, -2.27, 2.28], "Si130": [1.71, 2.6, -2.93], "Si151": [2.1, -3.58, 1.39], "Si121": [3.36, -1.59, -2.9], "O221": [-1.44, -4.31, 1.3], "O196": [3.77, -2.53, -1.64], "Si145": [-2.9, -3.77, 1.72]}, "top, those over 0.1 Å from the start": {"H259": [0.0, 0.0, 0.0], "O203": [-0.84, -0.79, 0.54], "Si153": [0.35, -1.64, -0.26], "Si158": [1.87, 0.36, -0.86], "O197": [1.51, 1.82, -1.39], "Si156": [-2.09, -0.75, 1.7], "O216": [-0.13, -2.66, -1.39], "O189": [2.58, -0.34, -2.11], "O198": [-2.46, -2.25, 2.1], "O221": [-1.43, -4.44, 1.22]}, "end, those over 0.1 Å from the start": {"H259": [-1.25, -0.01, -0.26], "O203": [-0.94, -0.69, 0.38], "Si153": [0.51, -1.49, -0.36], "Si158": [2.01, 0.3, -0.94], "O197": [1.49, 1.74, -1.42], "Si156": [-2.1, -0.78, 1.7], "O222": [1.19, -2.28, 0.84], "O216": [-0.06, -2.61, -1.37], "O195": [-1.63, 1.66, -1.75], "O245": [-1.59, 0.06, 2.95], "O198": [-2.38, -2.29, 2.06], "Si130": [1.67, 2.52, -2.88], "O221": [-1.5, -4.54, 1.19]}}, "other_routes_in_r²SCAN": ["Its top lies 0.08 eV over the given one's.", "Its top lies 0.06 eV over the given one's."], "run_times": ["r²SCAN relaxation in our DFT code (258 atoms): 66 s on 16 vCPUs (AMD EPYC).", "r²SCAN single point with a search for lower states in our DFT code, 4 runs (258 atoms): 119 to 214 s each on 16 vCPUs (AMD EPYC).", "sketches of the reaction's routes from a model of springs: 3 s on 2 vCPUs (AMD EPYC).", "searches for saddles and their ends with a learned potential, and not DFT (258 atoms): 19 s on one shared H100.", "r²SCAN single point in our DFT code, 4 runs (258 atoms): 40 to 54 s each on 16 vCPUs (AMD EPYC).", "r²SCAN relaxation of a reaction's end in our DFT code, 8 runs (258 atoms): 98 to 131 s each on 16 vCPUs (AMD EPYC).", "r²SCAN elastic band in our DFT code, 3 runs (258 atoms): 896 to 1,058 s each on 16 vCPUs (AMD EPYC).", "HSE06 relaxation in our DFT code (258 atoms): 20 s on one H100.", "HSE06 single point with a search for lower states in our DFT code, 3 runs (258 atoms): 31 to 38 s each on one H200.", "HSE06 relaxation of a reaction's end in our DFT code (258 atoms): 16 s on one H200.", "HSE06 relaxation of a reaction's end in our DFT code (258 atoms): 313 s on 16 vCPUs (AMD EPYC).", "HSE06 elastic band in our DFT code (258 atoms): 92 s on one H100.", "HSE06 single point with a search for lower states in our DFT code (258 atoms): 34 s on one H100.", "HISS single point with a search for lower states in our DFT code, 2 runs (258 atoms): 60 to 85 s each on one H200.", "HISS single point with a search for lower states in our DFT code, 2 runs (258 atoms): 58 to 63 s each on one H100.", "r²SCAN displacements of hydrogen in our DFT code, 3 runs (258 atoms): 212 to 250 s each on 16 vCPUs (AMD EPYC)."]}